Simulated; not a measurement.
{"series": "CH2CN*, on the clean faces of conductors", "what_changes": "the face", "about": "These values are gathered from the members' own records, and the series may have further members that aren't given here. A pair of members is compared in the methods that have both. The methods disagree on it if two put it in opposite orders, each by more than any stated margin, and it's otherwise too close to tell if one is within that margin. Signs are counted likewise. A percentage is null where the mean size is within the margin. Agreement between methods doesn't show that they're right.", "quantities": [{"quantity": "the energy of 2 CH4(g) + NH3(g) → CH2CN* + 4.5 H2(g), in eV", "methods_and_checks": ["Plane-wave PAW DFT. rev-vdW-DF2 made the structures and vibrations, from starts that learned potentials proposed, and r²SCAN+rVV10, optB88-vdW and RPBE are single points on those structures. optB88-vdW is close kin to rev-vdW-DF2, so their agreement shows little, and RPBE has no dispersion, so it binds large fragments too weakly. A star marks what is adsorbed. Each fragment is alone in its cell on a clean face, where a film that grows is crowded and rough. Energies are electronic, with no zero-point energy unless they say so. Against 9 binding energies of H, O and small molecules on Ru, Rh and Ir, derived from measurements, the mean absolute error was 0.33 eV (29% of the mean size) in rev-vdW-DF2, 0.49 (43%) in r²SCAN+rVV10, 0.33 (29%) in optB88-vdW and 0.29 (25%) in RPBE. In rev-vdW-DF2, all of them were too strong. RPBE's error is mostly that of NH₃ and two alkanes, which it binds too weakly or not at all. In rev-vdW-DF2, 7 differences between them of over 0.2 eV (0.61 on average) were 25% off, and 100% had the right sign. So rev-vdW-DF2 missed our pass mark (0.2 eV and 25%, with differences under 50% off and 85% right in sign). Trends between faces are barely tested. No measured case had a halogen, a precursor or a large ligand, or was on Mo or a compound."], "members": [{"member": "Co(0001)", "rev-vdW-DF2": 2.56, "r²SCAN+rVV10": 2.96, "optB88-vdW": 2.6, "RPBE": 3.74}, {"member": "CoAl(110)", "rev-vdW-DF2": 2.37, "r²SCAN+rVV10": 2.64, "optB88-vdW": 2.32, "RPBE": 3.38}, {"member": "CoSi(100)", "rev-vdW-DF2": 2.81, "r²SCAN+rVV10": 3.19, "optB88-vdW": 2.69, "RPBE": 3.65}, {"member": "CoSi₂(110)", "rev-vdW-DF2": 2.65, "r²SCAN+rVV10": 3.07, "optB88-vdW": 2.51, "RPBE": 3.66}, {"member": "CoSi₂(111)", "rev-vdW-DF2": 3.04, "r²SCAN+rVV10": 3.2, "optB88-vdW": 3.03, "RPBE": 3.92}, {"member": "Cu(111)", "rev-vdW-DF2": 3.69, "r²SCAN+rVV10": 3.86, "optB88-vdW": 3.56, "RPBE": 4.54}, {"member": "HfN(100)", "rev-vdW-DF2": 1.68, "r²SCAN+rVV10": 1.77, "optB88-vdW": 1.43, "RPBE": 2.39}, {"member": "IrSi(011)", "rev-vdW-DF2": 2.57, "r²SCAN+rVV10": 2.77, "optB88-vdW": 2.51, "RPBE": 3.3}, {"member": "Mo(110)", "rev-vdW-DF2": 1.12, "r²SCAN+rVV10": 1.34, "optB88-vdW": 1.13, "RPBE": 2.24}, {"member": "Ni(111)", "rev-vdW-DF2": 2.72, "r²SCAN+rVV10": 2.98, "optB88-vdW": 2.74, "RPBE": 3.87}, {"member": "NiAl(100)", "rev-vdW-DF2": 1.19, "r²SCAN+rVV10": 1.48, "optB88-vdW": 1.01, "RPBE": 2.15}, {"member": "NiSi(010)", "rev-vdW-DF2": 2.27, "r²SCAN+rVV10": 2.45, "optB88-vdW": 2.2, "RPBE": 3.27}, {"member": "NiSi(111)", "rev-vdW-DF2": 2.0, "r²SCAN+rVV10": 2.19, "optB88-vdW": 1.97, "RPBE": 3.11}, {"member": "NiSi₂(111)", "rev-vdW-DF2": 2.98, "r²SCAN+rVV10": 3.31, "optB88-vdW": 2.85, "RPBE": 3.69}, {"member": "RuAl(100)", "rev-vdW-DF2": 2.14, "r²SCAN+rVV10": 2.61, "optB88-vdW": 1.99, "RPBE": 3.08}, {"member": "RuAl(110)", "rev-vdW-DF2": 2.31, "r²SCAN+rVV10": 2.52, "optB88-vdW": 2.33, "RPBE": 3.41}, {"member": "TaSi₂(10-12)", "rev-vdW-DF2": 2.36, "r²SCAN+rVV10": 2.81, "optB88-vdW": 2.33, "RPBE": 3.44}, {"member": "TiN(100)", "rev-vdW-DF2": 2.56, "r²SCAN+rVV10": 2.74, "optB88-vdW": 2.34, "RPBE": 3.34}, {"member": "W(110)", "rev-vdW-DF2": 0.97, "r²SCAN+rVV10": 1.07, "optB88-vdW": 1.05, "RPBE": 2.0}, {"member": "δ-Ni₂Si(100)", "rev-vdW-DF2": 2.59, "r²SCAN+rVV10": 2.85, "optB88-vdW": 2.49, "RPBE": 3.36}, {"member": "η₂-CuAl(001)", "rev-vdW-DF2": 2.09, "r²SCAN+rVV10": 2.41, "optB88-vdW": 1.89, "RPBE": 2.81}], "agreement": {"margin": 0.05, "all methods but RPBE": {"on_each_member's_sign": {"agree": 21, "disagree": 0}, "on_each_pair's_order": {"agree": 178, "disagree": 8, "too_close_to_tell": 24}}, "all methods": {"on_each_member's_sign": {"agree": 21, "disagree": 0}, "on_each_pair's_order": {"agree": 166, "disagree": 16, "too_close_to_tell": 28}}, "r²SCAN+rVV10 against rev-vdW-DF2": {"on_each_member's_sign": {"agree": 21, "disagree": 0}, "on_each_pair's_order": {"agree": 189, "disagree": 5, "too_close_to_tell": 16}, "mean_difference": 0.264, "mean_absolute_difference_as_percent_of_the_mean_size": 11.4, "mean_absolute_difference_in_changes_between_members_as_percent_of_their_mean_size": 17.5}, "optB88-vdW against rev-vdW-DF2": {"on_each_member's_sign": {"agree": 21, "disagree": 0}, "on_each_pair's_order": {"agree": 188, "disagree": 3, "too_close_to_tell": 19}, "mean_difference": -0.081, "mean_absolute_difference_as_percent_of_the_mean_size": 4.2, "mean_absolute_difference_in_changes_between_members_as_percent_of_their_mean_size": 14.6}, "RPBE against rev-vdW-DF2": {"on_each_member's_sign": {"agree": 21, "disagree": 0}, "on_each_pair's_order": {"agree": 177, "disagree": 12, "too_close_to_tell": 21}, "mean_difference": 0.937, "mean_absolute_difference_as_percent_of_the_mean_size": 40.4, "mean_absolute_difference_in_changes_between_members_as_percent_of_their_mean_size": 25.3}}}]}